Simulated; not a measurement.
{"material": "GaN with Sc on 8.33% of the cation sites, as a (0001) film at +3% biaxial strain", "series": ["GaN with 4 Sc on cation sites, in a cell of 48 formula units, as a film: the strain changes", "GaN with 4 X on cation sites, in a cell of 48 formula units, as a film at +3% strain: the element X changes", "GaN with n Sc on cation sites, in a cell of 48 formula units, as a film at +3% strain: the number n changes"], "method": "Plane-wave PAW DFT in our DFT code, with static nuclei, in a neutral periodic cell of 48 formula units, Ga44Sc4N48. Structures were searched with the learned potential PET-MAD, which also proposed the steps, and relaxed on r²SCAN+rVV10's forces at the k-point (¼, ¼, ¼). Values in r²SCAN, PBEsol and LDA are each relaxed again in that functional, on its own lattice, and HSE06's are single points on the r²SCAN+rVV10 structures. Energies, gaps and charges are taken on four k-points that include Γ, after a search for lower electronic states, which also tries spin in the main method, and in the others if the gap is narrow. A gap is between the last filled and the first empty level there, a defect's included. The smooth cutoff is centred at 570 eV, or 510 eV in HSE06. The film is a bulk cell with no surfaces, whose plane is held at this strain from the same composition's stress-free wurtzite phase (positive is tensile). Its height is free. The cations are in one fixed quasi-random arrangement. Coordinations are Hoppe's effective ones, with their weighted bond lengths. The layered structure is the wurtzite's own cell, relaxed with each column's mean buckling held at zero, so it needn't be a minimum. Two cells' levels are lined up by the mean electrostatic potential at their N atoms. There is no vibrational, surface or interface energy.", "known_errors": ["The checks against measurements give mean differences, for r²SCAN+rVV10 unless another method is named. Our marks were set beforehand. A value's is in brackets, and changes between compositions or stresses have to be within 50% of their size, with 80% going the right way.", "The lattice constant a, against AlScN and GaScN films: 0.8% off on 13 values (mark 1%); the changes are 31% off; 9 of 9 go the right way. This met our marks.", "The ratio c/a, against AlScN, AlBN, GaScN and ZnMgO films: 0.9% off on 20 values (mark 1.5%); the changes are 33% off; 12 of 12 go the right way. This met our marks.", "The HSE06 gap, against AlScN, AlBN, AlYN and ZnMgO films: 12% off on 13 values (mark 10%); the changes are 39% off; 7 of 8 go the right way. This missed our marks.", "The dopant's share past which rock salt is lower than wurtzite, against where it first appears in films: 33% off on 4 values (mark 25%). This missed our marks. It's 49% against 35 to 40% in AlScN, 37% against 58% in ZnMgO, and 19% against 30% in AlCrN.", "Other dopants weren't checked, nor the effects of vacancies or strain.", "VASP's r²SCAN+rVV10 differs by 1% on 7 energies (of 339 meV per formula unit on average).", "In undoped crystals, on 33 energies (of 350 meV per formula unit on average), the differences from the RPA are 3% for r²SCAN+rVV10, 5% for r²SCAN, 9% for PBEsol, 6% for LDA and 4% for HSE06.", "A doped cell's stress-free phases are searched twice, the second time harder. So a lower form may remain.", "Another quasi-random arrangement of the dopants changed 36 energies between phases by 5% on average, and 27 meV per formula unit at most."], "energy_over_the_wurtzite_phase_meV_per_formula_unit": {"layered hexagonal (held flat)": {"r²SCAN+rVV10": 368.1, "r²SCAN": 372.7, "PBEsol": 348.8, "LDA": 362.1, "HSE06": 378.2, "methods_agree_on_the_sign": "yes"}}, "lowest_of_these": {"r²SCAN+rVV10": "wurtzite", "r²SCAN": "wurtzite", "PBEsol": "wurtzite", "LDA": "wurtzite", "HSE06": "wurtzite"}, "changes": {"from": "GaN with Sc on 8.33% of the cation sites, as a (0001) film at 0% biaxial strain", "the layered hexagonal (held flat) phase's energy over the wurtzite phase's, in meV per formula unit": {"r²SCAN+rVV10": -146.3, "r²SCAN": -135.1, "PBEsol": -139.8, "LDA": -150.1, "HSE06": -136.8, "methods_agree_on_the_sign": "yes"}, "the wurtzite phase's gap, in eV": {"r²SCAN+rVV10": -0.44, "r²SCAN": -0.45, "PBEsol": -0.43, "LDA": -0.44, "HSE06": -0.46, "methods_agree_on_the_sign": "yes"}, "the wurtzite phase's last filled and first empty levels, in eV": {"HSE06": [0.2, -0.26]}}, "phases": {"wurtzite": {"search": "PET-MAD relaxed 17 starts, of which 17 kept this phase, and r²SCAN+rVV10 refined 1.", "r²SCAN+rVV10": {"a_A": 3.302, "c_A": 5.092, "c_over_a": 1.542, "mean_u": 0.3869, "least_and_most_buckling_of_a_column_A": [0.5, 0.59], "volume_per_cation_site_A3": 24.03, "by_element": {"Ga": {"coordination": 4.0, "bond_A": 1.976, "bader_charge_e": 1.65}, "Sc": {"coordination": 4.0, "bond_A": 2.095, "bader_charge_e": 1.92}, "N": {"coordination": 4.0, "bond_A": 1.983, "bader_charge_e": -1.67}}, "mean_stress_in_the_plane_GPa": 11.0}, "r²SCAN": {"a_A": 3.309, "c_A": 5.105}, "PBEsol": {"a_A": 3.306, "c_A": 5.101}, "LDA": {"a_A": 3.275, "c_A": 5.054}, "gap_eV": {"r²SCAN+rVV10": 2.12, "r²SCAN": 2.11, "PBEsol": 1.67, "LDA": 1.9, "HSE06": 2.97}}, "layered hexagonal (held flat)": {"r²SCAN+rVV10": {"a_A": 3.302, "c_A": 4.739, "c_over_a": 1.435, "mean_u": 0.5, "least_and_most_buckling_of_a_column_A": [0.0, 0.0], "volume_per_cation_site_A3": 22.37, "by_element": {"Ga": {"coordination": 3.4, "bond_A": 1.917, "bader_charge_e": 1.7}, "Sc": {"coordination": 4.4, "bond_A": 2.087, "bader_charge_e": 1.9}, "N": {"coordination": 3.4, "bond_A": 1.927, "bader_charge_e": -1.72}}, "mean_stress_in_the_plane_GPa": -4.6}, "r²SCAN": {"a_A": 3.309, "c_A": 4.771}, "PBEsol": {"a_A": 3.306, "c_A": 4.75}, "LDA": {"a_A": 3.275, "c_A": 4.702}, "gap_eV": {"r²SCAN+rVV10": 2.05, "r²SCAN": 2.0, "PBEsol": 1.57, "LDA": 1.84, "HSE06": 2.87}, "last_filled_and_first_empty_levels'_shifts_from_the_wurtzite_phase_eV": {"HSE06": [0.45, 0.35]}}}, "r²SCAN+rVV10_structure_of_the_wurtzite_phase": {"cell_A": [[9.905, 0.0, 0.0], [0.0, 11.437, 0.0], [0.0, 0.0, 10.184]], "fractional_positions": {"Ga": "0.9999 0.0012 0.0002; 0.1660 0.2502 0.9994; 0.0006 0.1665 0.2511; 0.1610 0.4152 0.2492; 0.9964 0.9996 0.5014; 0.1627 0.2512 0.5014; 0.9999 0.1671 0.7504; 0.1650 0.4182 0.7513; 0.9994 0.5002 0.0004; 0.1657 0.7498 0.9999; 0.0018 0.6670 0.2512; 0.1618 0.9157 0.2492; 0.9959 0.4987 0.5011; 0.1620 0.7522 0.5015; 0.9999 0.6663 0.7501; 0.1653 0.9169 0.7524; 0.3327 0.0002 0.0033; 0.5001 0.2488 0.0011; 0.3314 0.1705 0.2498; 0.5038 0.4112 0.2527; 0.5037 0.2466 0.5003; 0.3323 0.1629 0.7514; 0.3331 0.5003 0.0054; 0.4966 0.7520 0.9983; 0.3306 0.6736 0.2501; 0.5016 0.9181 0.2497; 0.5040 0.7517 0.5024; 0.3303 0.6682 0.7502; 0.5000 0.9170 0.7514; 0.6675 0.0000 0.0004; 0.8340 0.2490 0.0006; 0.6680 0.1650 0.2504; 0.8346 0.4125 0.2506; 0.6711 0.9985 0.5009; 0.8335 0.2491 0.5008; 0.6681 0.1627 0.7509; 0.8367 0.4166 0.7513; 0.6671 0.4959 0.0003; 0.8377 0.7523 0.0001; 0.8365 0.9190 0.2507; 0.6737 0.5007 0.5015; 0.8337 0.7502 0.5014; 0.6702 0.6688 0.7533; 0.8348 0.9170 0.7511", "Sc": "0.3326 0.0000 0.4911; 0.4999 0.4161 0.7424; 0.3296 0.5028 0.4854; 0.6671 0.6667 0.2407", "N": "0.0003 0.0025 0.1917; 0.1651 0.2505 0.1911; 0.9988 0.1650 0.4435; 0.1526 0.4123 0.4397; 0.9999 0.0009 0.6939; 0.1668 0.2503 0.6943; 0.0000 0.1669 0.9423; 0.1668 0.4173 0.9449; 0.9980 0.5006 0.1920; 0.1647 0.7502 0.1913; 0.9987 0.6647 0.4438; 0.1536 0.9135 0.4401; 0.0000 0.4999 0.6936; 0.1644 0.7518 0.6939; 0.0003 0.6661 0.9419; 0.1663 0.9168 0.9451; 0.3315 0.0015 0.1989; 0.5003 0.2470 0.1934; 0.3319 0.1781 0.4407; 0.5118 0.4124 0.4480; 0.3317 0.9975 0.6960; 0.5006 0.2377 0.6919; 0.3326 0.1661 0.9445; 0.4980 0.4160 0.9477; 0.3336 0.5005 0.2027; 0.4904 0.7563 0.1888; 0.3327 0.6817 0.4413; 0.5122 0.9138 0.4411; 0.3237 0.5053 0.6900; 0.5008 0.7498 0.6959; 0.3319 0.6662 0.9434; 0.4996 0.9183 0.9437; 0.6683 0.9997 0.1920; 0.8347 0.2475 0.1928; 0.6691 0.1640 0.4424; 0.8339 0.4146 0.4426; 0.6685 0.9976 0.6935; 0.8331 0.2497 0.6932; 0.6672 0.1663 0.9434; 0.8344 0.4152 0.9431; 0.6680 0.4885 0.1916; 0.8444 0.7560 0.1911; 0.6682 0.6660 0.4457; 0.8340 0.9158 0.4429; 0.6781 0.5054 0.6938; 0.8351 0.7518 0.6943; 0.6674 0.6668 0.9493; 0.8340 0.9177 0.9427"}}, "run_times": ["one phase's search with PET-MAD, and its r²SCAN+rVV10 relaxations in our DFT code (96 atoms): 119 s on 4 vCPUs (AMD EPYC).", "one phase's search with PET-MAD, and its r²SCAN+rVV10 relaxations in our DFT code (96 atoms): 130 s on 8 vCPUs (AMD EPYC).", "one phase's r²SCAN+rVV10 relaxations in our DFT code as a clamped film, with starts and steps from PET-MAD (96 atoms): 127 s on 8 vCPUs (AMD EPYC).", "one route's r²SCAN+rVV10 relaxations and elastic bands in our DFT code, with starts and steps from PET-MAD (96 atoms): 503 s on 8 vCPUs (AMD EPYC).", "r²SCAN+rVV10 single points in our DFT code, with a search for lower electronic states and Bader charges (96 atoms): 2,969 s on 8 vCPUs (Intel Xeon).", "the phases, bands and saddle relaxed again in r²SCAN, in our DFT code, with steps from PET-MAD (96 atoms): 2,805 s on 8 vCPUs (Intel Xeon).", "r²SCAN single points in our DFT code, with a search for lower electronic states (96 atoms): 375 s on 8 vCPUs (Intel Xeon).", "the phases, bands and saddle relaxed again in PBEsol, in our DFT code, with steps from PET-MAD (96 atoms): 655 s on 8 vCPUs (Intel Xeon).", "PBEsol single points in our DFT code, with a search for lower electronic states (96 atoms): 85 s on 8 vCPUs (AMD EPYC).", "the phases, bands and saddle relaxed again in LDA, in our DFT code, with steps from PET-MAD (96 atoms): 636 s on 8 vCPUs (Intel Xeon).", "LDA single points in our DFT code, with a search for lower electronic states (96 atoms): 91 s on 8 vCPUs (Intel Xeon).", "HSE06 single points in our DFT code, with a search for lower electronic states (96 atoms): 32 s on one H100."]}